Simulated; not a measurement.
{"formula": "NaBr", "space_group": "Fm-3m", "property": "sound speeds, the Debye temperature, and rough estimates of the thermal conductivity", "method": {"name": "Christoffel's equation for sound, starting from the crystal as relaxed in vdW-DF-cx", "program": "VASP 6.6.1", "run_in": "vdW-DF-cx", "by_quantity": ["Debye temperature, longitudinal speed of sound, transverse speed of sound: vdW-DF-cx, from the elastic constants"], "in_general": "The elastic constants, from strained cells in the ground state's own method, give the speeds and the Debye temperature. Cahill's model gives the conductivity of a glass, and Slack's formula a rough one for the crystal, with no scattering calculated and the anharmonicity guessed from Poisson's ratio. In our test on 51 measured crystals, with r²SCAN's elastic constants, Slack's was typically off by a factor of 2.6, either way. The ground state's own program gives the stresses. Our own scripts fit the elastic constants to them, and apply the published formulas."}, "values": {"longitudinal_sound_speed_of_a_polycrystal_in_km/s": 3.42, "shear_sound_speed_of_a_polycrystal_in_km/s": 1.99, "Debye_mean_of_the_sound_speeds_in_km/s": 2.18, "highest_sound_speed_in_any_direction_in_km/s": 3.8, "lowest_sound_speed_in_any_direction_in_km/s": 1.72, "acoustic_impedance_of_a_polycrystal_in_MRayl": 10.9, "Debye_temperature_from_the_elastic_constants_in_K": 217, "least_lattice_thermal_conductivity_at_300_K_by_Cahill's_model_in_W/(m_K)": 0.44, "lattice_thermal_conductivity_at_300_K_by_Slack's_formula_in_W/(m_K)": 4.9}, "structure": {"cell": {"a": 5.983}, "sites": [["Na", "4a", 0, 0, 0], ["Br", "4b", 0.5, 0.5, 0.5]], "relaxed_in": "vdW-DF-cx", "starting_structure": "a measured one from the Crystallography Open Database"}, "notes_on_the_results": {"notes": ["Sound, from the elastic constants by VASP's vdW-DF-cx: in a polycrystal 3.42 km/s lengthwise and 1.99 in shear, from a bulk modulus of 20.5 GPa, a shear modulus of 12.6 GPa and a density of 3.19 g/cm³. Its acoustic impedance is 10.9 MRayl.", "The three waves' speeds in km/s are 3.80, 1.72 and 1.72 along a. Over all directions they range from 1.72 to 3.80.", "Debye temperature: 217 K, from a mean speed of 2.18 km/s, which is over the single crystal's directions and weights the slowest waves most.", "Cahill's model gives 0.44 W/(m K) at 300 K for the conductivity that its lattice would have as a glass, which is roughly the least that it could have.", "Slack's formula gives 4.9 W/(m K) at 300 K, for 2 atoms in the primitive cell and a Grüneisen parameter of 1.48, which is only guessed from Poisson's ratio, 0.24. No scattering of phonons was calculated."]}, "run_times": {"this_calculation": ["The learned potential PET-OMat, finite-difference Hessian to precondition DFT's relaxation, 2 runs (2 atoms): 1 s each on 4 vCPUs (AMD EPYC).", "VASP, vdW-DF-cx relaxation in a fixed cell for the elastic constants, 2 runs (2 atoms, 7×7×7 k-mesh, 1 step): 18 to 49 s each on 16 vCPUs (AMD EPYC).", "Together these used 18 vCPU-minutes."]}}